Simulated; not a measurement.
{"formula": "ScAl7N8", "space_group": "Cm", "property": "a dopant's or impurity's charge states, levels and formation energy", "of": {"defect": "Er on Al's site", "site": ["Al", "2a", 0.0914, 0, 0.6677]}, "series": ["Guests on Al's site in ScAl7N8 (Cm)", "Er on Al's site in different crystals"], "results": {"r²SCAN": {"method": {"name": "r²SCAN supercell at one k-point, searched from several starting structures in PBEsol, corrected for its size, and set against HSE06's band edges, with the energies of the states that are stable or nearly so from a larger supercell of 128 atoms, with the 4f electrons of Er held in the core, as many as Er³⁺ has", "program": "VASP 6.6.1 for the supercells and the alignment of the band edges, and our DFT code for the host's permittivities, gap in HSE06 and competing phases, with our own scripts for the search, the relaxations and the size correction", "known_error": "As it's run here, against 16 measured levels of s and p elements on a site (12 in Si or Ge), this method was 0.09 eV off on average, or 7% of the gap (34% at worst), where guessing mid-gap is 31% off. That passed our mark. It gave no value for 2 more. The tests of the method as it's run here weren't blind: the calculation, and our rules for which values count, were refined after results on those cases had been seen, though nothing was fitted to them. Any level at which the 4f shell of Er gains or loses an electron is missing, and so is any charge that needs one. Formation energies were checked only for 8 interstitial 3d metals in Si, and were 0.43 eV (16%) from measured ones on average, and mostly too low.", "formation_energies": "They are VASP's, all raised by 0.22 eV, which is our DFT code's difference from it on single points at a charge of 0, each with its own elements. That is because VASP's PAW files here are lighter."}, "values": {"host_band_gap_in_HSE06_eV": 5.35, "stable_charges": [0], "further_charges_may_be_stable": true, "transition_levels": [], "formation_energy_with_fermi_level_at_valence_band_top_eV": {"0": 0.75, "-1": 6.2, "-2": 12.03}, "formation_energy_with_fermi_level_in_mid_gap_eV": null, "growth_for_these_energies": {"chemical_potentials_from_elements_at_0_K_eV": {"Er": 0.0, "Al": 0.0}}}, "bader_charges": {"method": "Bader's partition of r²SCAN's density in our DFT code, on VASP's structures and spins, in units of e. They are usually much smaller than formal charges.", "by_the_cell's_charge": {"0": {"guest": 1.9, "atom_that_it_replaces": 2.49, "nearest_neighbours": [{"element": "N", "count": 4, "mean_charge": -2.31, "in_the_perfect_crystal": -2.46}]}}}, "second_code": {"method": "Our DFT code repeated the stable states in r²SCAN as single points on VASP's structures and spins, with its own PAW files and its own energies of the elements. It then searched each for a lower electronic state, with the spin free and the atoms held. The structures, the band edges, any change in a larger supercell and any hydrogen-like estimate are taken from the first calculation, so those aren't checked. For a localised carrier only the closed shell at its structure was repeated, since its energy is taken from that.", "search_by_charge": {"0": "It found no state more than 0.05 eV lower."}}}, "HSE06": {"method": {"name": "HSE06 supercell at one k-point, with the atoms relaxed from where r²SCAN left them after a search in PBEsol, and corrected for its size, with r²SCAN's changes of energy in a larger supercell of 128 atoms, with the 4f electrons of Er held in the core, as many as Er³⁺ has", "program": "Our DFT code, after the semilocal runs in VASP 6.6.1, with our own scripts for the search, the relaxations and the size correction", "known_error": "As it's run here, against 18 measured levels of s and p elements on a site (13 in Si or Ge), this method was 0.08 eV off on average, or 9% of the gap (36% at worst), and mostly too high, where guessing mid-gap is 32% off. That passed our mark. The tests of the method as it's run here weren't blind: the calculation, and our rules for which values count, were refined after results on those cases had been seen, though nothing was fitted to them. Any level at which the 4f shell of Er gains or loses an electron is missing, and so is any charge that needs one."}, "values": {"stable_charges": null, "transition_levels": null}}, "DD-RSH-CAM": {"method": {"name": "DD-RSH-CAM supercell at one k-point, with the atoms relaxed from where r²SCAN left them after a search in PBEsol, and corrected for its size, with r²SCAN's changes of energy in a larger supercell of 128 atoms, with the 4f electrons of Er held in the core, as many as Er³⁺ has", "program": "Our DFT code, after the semilocal runs in VASP 6.6.1, with our own scripts for the search, the relaxations and the size correction", "known_error": "As it's run here, against 16 measured levels of s and p elements on a site (13 in Si or Ge), this method was 0.10 eV off on average, or 10% of the gap (42% at worst), and mostly too high, where guessing mid-gap is 31% off. That passed our mark. It gave no value for 2 more. The tests of the method as it's run here weren't blind: the calculation, and our rules for which values count, were refined after results on those cases had been seen, though nothing was fitted to them. Any level at which the 4f shell of Er gains or loses an electron is missing, and so is any charge that needs one."}, "values": {"host_band_gap_eV": 6.0, "stable_charges": null, "transition_levels": [{"charges": "+1/0", "above_valence_band_eV": null, "below_conduction_band_eV": null}, {"charges": "0/-1", "above_valence_band_eV": 5.97, "below_conduction_band_eV": 0.03}]}}}, "explaining_quantities": {"about": "These are for the first supercell, and the charges that came out stable, except those whose energy is only an estimate. Each functional relaxes from the last one's structure, and stops once it's predicted to gain under 8 meV more (16 in r²SCAN, after its first step), so distances may be a few hundredths of an Å off its own minimum, or still the last one's. One k-point can split bonds that should be equal, by as much as 6% for a soft centre in a narrow gap, and so a splitting of that size doesn't show a real distortion. A guest's move off its site may be false too. Orbitals are Kohn–Sham ones at the supercell's one k-point, which misses the band edges, and count from that functional's own valence-band top with no correction for the cell's charge, so they aren't transition levels. The nearest atoms needn't all be bonded.", "host_band_edges_on_r²SCAN's_structure_with_the_mean_potentials_aligned": {"r²SCAN": {"valence_band_top_eV": 0.0, "conduction_band_bottom_eV": 4.67}, "HSE06": {"valence_band_top_eV": -0.62, "conduction_band_bottom_eV": 4.72}}, "host_static_permittivity_in_r²SCAN_principal_values": [8.4, 8.5, 10.1], "r²SCAN": {"moments_and_shares": "within VASP's atomic spheres", "nearest_atoms_of_the_replaced_atom_Å": {"N": [1.89, 1.92, 1.92, 1.92]}, "by_charge": {"+1": {"is_settled": false, "nearest_atoms_Å": {"N": [2.14, 2.15, 2.2, 2.21]}, "guest_off_its_site_Å": 0.14, "largest_move_of_a_host_atom_Å": 0.41, "percent_of_the_trapped_carrier_on_the_guest": 27}, "0": {"no_atom_moved_in_this_functional": true, "nearest_atoms_Å": {"N": [2.15, 2.16, 2.16, 2.19]}, "guest_off_its_site_Å": 0.06, "largest_move_of_a_host_atom_Å": 0.27, "the_cell's_moment_μB": 0, "highest_filled_orbital": {"eV": -0.04, "percent_on_the_guest": 6}, "lowest_empty_orbital": {"eV": 4.99, "percent_on_the_guest": 21}}}}, "HSE06": {"moments_and_shares": "Hirshfeld's and Voronoi's, in our DFT code", "nearest_atoms_of_the_replaced_atom_Å": {"N": [1.9, 1.92, 1.92, 1.92]}, "by_charge": {"0": {"is_settled": false, "nearest_atoms_Å": {"N": [2.16, 2.17, 2.17, 2.21]}, "guest_off_its_site_Å": 0.06, "largest_move_of_a_host_atom_Å": 0.28, "the_cell's_moment_μB": 0, "highest_filled_orbital": {"eV": -0.07, "percent_on_the_guest": 1}, "lowest_empty_orbital": {"eV": 5.81}}}}, "DD-RSH-CAM": {"moments_and_shares": "Hirshfeld's and Voronoi's, in our DFT code", "nearest_atoms_of_the_replaced_atom_Å": {"N": [1.9, 1.92, 1.92, 1.92]}, "by_charge": {"+1": {"is_settled": false, "nearest_atoms_Å": {"N": [2.15, 2.16, 2.21, 2.25]}, "guest_off_its_site_Å": 0.13, "largest_move_of_a_host_atom_Å": 0.46, "the_cell's_moment_μB": 1, "moment_on_the_guest_μB": 0.09, "highest_filled_orbital": {"eV": -0.12, "percent_on_the_guest": 1}, "lowest_empty_orbital": {"eV": 2.14, "percent_on_the_guest": 9}}, "0": {"is_settled": false, "nearest_atoms_Å": {"N": [2.17, 2.18, 2.18, 2.22]}, "guest_off_its_site_Å": 0.06, "largest_move_of_a_host_atom_Å": 0.29, "the_cell's_moment_μB": 0, "highest_filled_orbital": {"eV": -0.09, "percent_on_the_guest": 1}, "lowest_empty_orbital": {"eV": 6.73}}, "-1": {"is_settled": false, "nearest_atoms_Å": {"N": [2.18, 2.19, 2.2, 2.26]}, "guest_off_its_site_Å": 0.16, "largest_move_of_a_host_atom_Å": 0.37, "the_cell's_moment_μB": 1, "moment_on_the_guest_μB": 0.15, "highest_filled_orbital": {"eV": 4.53}, "lowest_empty_orbital": {"eV": 6.76, "percent_on_the_guest": 12}}}}}, "structure": {"host": {"relaxed_in": "r²SCAN", "relaxed_by": "our DFT code", "cell": {"a": 10.037, "b": 6.322, "c": 7.426, "beta": 132.42}, "sites": [["Sc", "2a", 0, 0, 0], ["Al", "2a", 0.0914, 0, 0.6677], ["Al", "2a", 0.5068, 0, 0.0055], ["Al", "2a", 0.5827, 0, 0.6645], ["Al", "4b", 0.2545, 0.253, 0.5017], ["Al", "4b", 0.3413, 0.2476, 0.1728], ["N", "2a", 0.2063, 0, 1.0004], ["N", "2a", 0.2828, 0, 0.6684], ["N", "2a", 0.7005, 0, 0.0034], ["N", "2a", 0.7621, 0, 0.6476], ["N", "4b", 0.0329, 0.2643, 0.1804], ["N", "4b", 0.4455, 0.2523, 0.5034]], "starting_structure": "an ordered model of a disordered alloy, made by putting other elements into a structure from the Materials Project or the Crystallography Open Database and relaxing it with the learned potential PET-OMat"}, "defect_in_r²SCAN": {"supercell_vectors_Å": [[-5.012, 6.322, 5.48], [5.012, 6.322, -5.48], [-5.026, 6.322, -5.484]], "the_16_nearest_atoms_from_the_guest_by_charge_Å": {"+1, not settled": [["N", -0.51, 0.08, 2.07], ["N", -0.62, 1.83, -0.94], ["N", 2.2, 0.07, 0.08], ["N", -0.69, -1.82, -1.03], ["N", -3.03, 0.08, -0.05], ["Al", -2.5, 1.7, -0.87], ["Al", -2.6, -1.53, -0.87], ["Al", 2.64, -1.54, -0.84], ["Al", 0.09, -1.58, -2.77], ["Al", 0.07, 1.72, -2.69], ["Al", 0.04, -3.21, 0.07], ["Al", 2.62, 1.69, -0.85], ["Sc", -2.57, 0.08, 1.96], ["Al", 0.06, -1.49, 2.9], ["Al", 2.63, 0.07, 1.94], ["Al", 0.02, 3.29, 0.04]], "0": [["N", -0.58, 0.0, 2.07], ["N", -0.68, 1.78, -1.02], ["N", -0.68, -1.78, -1.02], ["N", 2.19, 0.0, 0.03], ["N", -3.08, 0.0, -0.12], ["Al", -2.54, -1.61, -0.93], ["Al", -2.54, 1.61, -0.93], ["Al", 2.59, 1.62, -0.9], ["Al", 2.59, -1.62, -0.9], ["Al", 0.02, -1.65, -2.75], ["Al", 0.02, 1.65, -2.75], ["Al", -0.02, -3.21, -0.02], ["Al", -0.02, 3.21, -0.02], ["Al", 2.61, 0.0, 1.9], ["Sc", -2.62, 0.0, 1.89], ["Al", 0.02, -1.57, 2.84]]}}}, "notes": {"on all the methods": ["Charges from +1 to −4 were calculated, in a supercell of 64 atoms whose images lie 9.8 Å apart. There, at one mean-value k-point, away from Γ, VASP relaxed 137 defect structures with PBEsol, and then, with r²SCAN, the best at each charge that the defect held. A relaxation stops, often at its first step in the second functional, once it is predicted to gain under 4 meV more in the first or 8 meV in the second (16 after its first step), and that gain is counted. One that runs out of steps may have up to 50 meV left. The size correction (after Kumagai and Oba) uses a static permittivity of 8.4 to 10.1 by axis. Of the structures in PBEsol, 16 began from random distortions on the reported site, at charges of 0 and −1. Where PBEsol left other forms near the best there, the lowest few were relaxed in r²SCAN too. That stage found no clearly lower state that is counted. Each of three sites of Al had its own search through the charges. The numbers here are for the site Al1, on which the defect costs least in r²SCAN, to within 0.1 eV, in mid-gap. Of the five sites that Al has, only three were calculated.", "An electron that might trap itself beside it wasn't sought.", "An element's sites are numbered in the order in which the structure lists them.", "Every value leaves out spin–orbit coupling, which in r²SCAN hardly changes the host's gap.", "The host was relaxed with its symmetry kept. On a coarser k-mesh that both codes took, VASP's gap with the supercell's PAW files differs from our DFT code's in HSE06 by −0.011 eV (−0.2%), and in DD-RSH-CAM by −0.051 eV (−0.8%). The conduction-band bottom is set by our DFT code's gap, so depths below it from VASP's cells would change by as much against VASP's own.", "DD-RSH-CAM's share of exact exchange comes from the electronic permittivity in r²SCAN, and wasn't made self-consistent. Fitted to the screening in the random-phase approximation on r²SCAN's bands, its inverse range is 1.42 Å⁻¹.", "The search can still miss a lower structure. In 91 settled defects of a random sample, twelve further random starting structures at each charge that they held lowered the least energy at some Fermi level by over 0.1 eV in 11, in r²SCAN's first supercell. The median of those falls was 0.4 eV (17% of the gap), and the largest 1.9 eV. Counting unstable charges too, 27 of 424 states fell by over 0.1 eV. This record's values include no such further random structures.", "To scale any error here, 0.1 eV is 1.9% of this crystal's gap in HSE06. The tests and other runs of ours that the methods' notes cite mostly used earlier builds of the programs."], "on r²SCAN": ["Aligned by the mean electrostatic potential, HSE06's valence-band top lies 0.62 eV below r²SCAN's, and its conduction-band bottom 0.05 eV above r²SCAN's, whose gap is 4.67 eV with the supercell's settings. Unless it is said below, a deep level stays put while those edges move, so its depth changes by that edge's shift.", "With r²SCAN, VASP also relaxed the states that are stable or nearly so in a larger supercell, of 128 atoms whose images lie 11.9 Å apart, and corrected them likewise. That changed their energies by +0.03 eV at +1 with the hole trapped, +0.07 eV at 0 and +0.08 eV at −1. The results include those changes, while the structures are the first cell's. Any other charge takes the change of the nearest one that was repeated without a trapped carrier. Counting from the valence-band top, the first cell alone gave (+1/0) at 0.34 eV. Not all of that is settled.", "No negative state was found to be stable in the gap (though the crossing (0/−1) lies only 0.10 eV inside the conduction band).", "At a charge of 0, it has 4 N at 2.15 to 2.19 Å, where Al had 4 N at 1.91 Å. At a charge of +1 the defect has the localised hole. 42% of its orbital is on one N, with 27% on one Er nearby. The N's 3 bonds to Al, of 1.87 Å, lengthen by 0.05 Å, and its bond to Er, of 2.16 Å, lengthens by 0.05 Å.", "The following capture's numbers are only for information, and aren't settled, since the energy of one of its two charges isn't. At a charge of +1 the defect can capture an electron from the conduction-band bottom, which frees 4.96 eV. The atoms then move, by 1.6 amu^½ Å in mass-weighted distance, and give 0.61 eV to phonons, so the emission peaks at 4.35 eV. That relaxation includes its change of +0.07 eV from the first supercell to the larger one in r²SCAN. Of the first supercell's 0.54 eV, 0.20 eV is the correction for the cell's size, mostly for the ions' polarisation beyond it. The motion and its forces are only those within the cell. By the forces that set off that motion, the phonons' mean energy is 71 meV, and so the Huang–Rhys factor is 8.6. That makes the band 0.49 eV wide at half its height in the cold, and 0.52 eV at 300 K. The two states' parabolas cross 7.7 eV up, which is the classical barrier to capture without light. Any error in HSE06's gap passes into these energies.", "The 4f electrons of Er are held in the core, so any band edge, level or trapping that they would bring is left out. The search stops at a charge of +1, though the defect may have more electrons to lose. So a level may be missing, and the formation energy too high where the Fermi level is low. Runs beyond it were made, but some didn't settle or moved atoms too far out for this cell.", "The levels on the other sites are only for information, and are from r²SCAN's energies in the first supercell, counted from HSE06's valence-band top. On Al2 it costs 0.03 eV more in mid-gap, and has (+1/0) at 0.47 eV; (0/−1) at 5.20 eV. On Al4 it costs 0.40 eV more in mid-gap, and has (+1/0) at 0.45 eV; (0/−1) at 5.24 eV.", "A hole traps itself beside it by 0.38 eV, and in the perfect crystal by 0.40 eV, so the defect hardly binds it, and the energy and levels at a charge of +1 aren't counted.", "These numbers aren't settled, and are only for information. With the Fermi level at the valence-band top, the formation energy came out at 0.37 eV at a charge of +1. A localised carrier's energy is from an orbital of the distorted cell without it, and moves with its band edge from r²SCAN to HSE06. Counted from the valence-band top, the runs put the level (+1/0) at 0.38 eV. In mid-gap the formation energy came out at 0.75 eV.", "With the Fermi level at the valence-band top, the formation energy is 18.44 eV at a charge of −3 and 25.21 eV at −4. By these runs those charges are never stable, and in a larger cell the defect may not keep them.", "The supercell's shape and volume were held, and the strain around this Er reaches its images, so the formation energies may be too high or too low.", "HSE06 often makes so wide a gap too narrow, by a few tenths of an eV or, in the widest, by over 2 eV, so levels may lie further from one edge or both than is given, and one just inside the true gap may be missed. The edges' error also passes into the formation energies of charged states, and of those with a shallow or localised carrier.", "The formation energies count from the elements at 0 K, and not from a real growth, since a compound that limits that is held out so that predictions can be checked on it. So they don't tell how readily the defect forms, and may be below zero.", "Only the nearest neighbours are listed, so longer bonds may be left out."], "on HSE06": ["Our DFT code then relaxed the perfect cell and six of the defect's structures in HSE06, on the same lattice. The perfect cell's atoms moved by up to 0.01 Å, which gained 0.01 eV, and the defect's structures were given the same moves beforehand. The valence-band top and the gap of 5.35 eV are HSE06's by our DFT code for the crystal's own cell, whose atoms were relaxed likewise, but on a k-mesh and with its symmetry kept. That hardly changed the gap.", "At each structure's end our DFT code searched for a lower electronic state, with the net spin free. The atoms were held in that search, so it can miss a state that is lower only once they have moved. For the states that count it found none more than 0.03 eV lower.", "With r²SCAN, VASP also relaxed the states that are stable or nearly so in a larger supercell, of 128 atoms whose images lie 11.9 Å apart, and corrected them likewise. That changed their energies by +0.03 eV at +1, +0.07 eV at 0 and +0.08 eV at −1. HSE06 wasn't run in that cell, and its energies at those charges are given the same changes. Any other charge takes the change of the nearest one that was repeated without a trapped carrier. Where its own hole is spread and not trapped, that state takes the change of the one without it.", "Its levels in HSE06 aren't settled, since the study in r²SCAN, with self-interaction taken out, traps a hole on it, and the hybrid binds it less than that study does, and by under 0.6 eV if at all, starting from a structure from that study.", "Counting from the valence-band top, the study from r²SCAN's energies, in the same gap, has (+1/0) at 0.38 eV. That study's energy at a charge of +1 isn't plain r²SCAN's, whose self-interaction tends to spread a carrier. The trapped hole's energy is taken from its orbital, as calculated in the same structure without that carrier. Not all of that study's levels are settled.", "These further numbers aren't settled. By HSE06's own states, at +1, 0, −1, −2, −3 and −4, (+1/0) lies 0.11 eV above the valence-band top."], "on DD-RSH-CAM": ["Our DFT code then relaxed the perfect cell and seven of the defect's structures in DD-RSH-CAM, on the same lattice. The perfect cell's atoms moved by up to 0.01 Å, which gained 0.01 eV, and the defect's structures were given the same moves beforehand. The valence-band top and the gap of 6.00 eV are DD-RSH-CAM's by our DFT code for the crystal's own cell, whose atoms were relaxed likewise, but on a k-mesh and with its symmetry kept. That hardly changed the gap. DD-RSH-CAM's share of exact exchange falls from 100% at short range to 22% at long range, which is the inverse of the crystal's electronic permittivity, and is half way between at 0.3 Å.", "The study in r²SCAN has these doubts. A hole traps itself beside it by 0.38 eV, and in the perfect crystal by 0.40 eV, so the defect hardly binds it, and the energy and levels at a charge of +1 aren't counted. The hybrid started only from its structures, so a level beside a charge of +1 isn't settled here either.", "At each structure's end our DFT code searched for a lower electronic state, with the net spin free. The atoms were held in that search, so it can miss a state that is lower only once they have moved. For the states that count it found none more than 0.03 eV lower.", "With r²SCAN, VASP also relaxed the states that are stable or nearly so in a larger supercell, of 128 atoms whose images lie 11.9 Å apart, and corrected them likewise. That changed their energies by +0.03 eV at +1, +0.07 eV at 0 and +0.08 eV at −1. DD-RSH-CAM wasn't run in that cell, and its energies at those charges are given the same changes. Any other charge takes the change of the nearest one that was repeated without a trapped carrier. Where its own hole is spread and not trapped, that state takes the change of the one without it.", "As the Fermi level rises through the gap, the defect's charge seems to go from +1 to 0, then −1. (+1/0) isn't settled, and came out 0.67 eV above the valence-band top and 5.34 eV below the conduction-band bottom. (0/−1) lies 5.97 eV above the valence-band top and 0.03 eV below the conduction-band bottom.", "Counting from the valence-band top, the study from r²SCAN's energies, in HSE06's gap of 5.3 eV, has (+1/0) at 0.38 eV. That puts (+1/0) 4.96 eV below HSE06's conduction-band bottom. That study's energy at a charge of +1 isn't plain r²SCAN's, whose self-interaction tends to spread a carrier. The trapped hole's energy is taken from its orbital, as calculated in the same structure without that carrier. Not all of that study's levels are settled.", "At a charge of 0, it has 4 N at 2.17 to 2.22 Å, where Al had 4 N at 1.91 Å. At a charge of +1, with one unpaired electron and 64% of the atoms' spin on one N, it has 4 N at 2.15 to 2.25 Å, where Al had 4 N at 1.91 Å. At a charge of −1, with one unpaired electron and 51% of the atoms' spin on one Sc, one Er and one Al, it has 4 N at 2.18 to 2.26 Å, where Al had 4 N at 1.91 Å.", "The defect's own relaxation in DD-RSH-CAM gained 0.04 eV at +1, 0.02 eV at 0, 0.02 eV at −1, 0.02 eV at −2, 0.02 eV at −3 and 0.02 eV at −4. With self-interaction taken out, the study in r²SCAN traps a hole 0.38 eV from the valence-band top, at a charge of +1. Methods can differ by half an eV or more on such a carrier, even on one structure.", "The following capture's numbers are only for information, and aren't settled, since its level isn't. At a charge of +1 the defect can capture an electron from the conduction-band bottom, which frees 5.34 eV. The atoms then move, by 1.7 amu^½ Å in mass-weighted distance, and give 0.77 eV to phonons, so the emission peaks at 4.57 eV. Of that relaxation, 0.21 eV is the correction for the cell's size, mostly for the ions' polarisation beyond it. The motion and its forces are only those within the cell. By the forces that set off that motion, the phonons' mean energy is 72 meV, and so the Huang–Rhys factor is 11. That makes the band 0.55 eV wide at half its height in the cold, and 0.59 eV at 300 K. The two states' parabolas cross 6.8 eV up, which is the classical barrier to capture without light. Any error in DD-RSH-CAM's gap passes into these energies.", "The 4f electrons of Er are held in the core, so any band edge, level or trapping that they would bring is left out. The search stops at a charge of +1, though the defect may have more electrons to lose. So a level may be missing where the Fermi level is low. Runs beyond it were made, but some didn't settle or moved atoms too far out for this cell.", "The levels on the other sites are only for information, and are from r²SCAN's energies in the first supercell, counted from HSE06's valence-band top. On Al2 it costs 0.03 eV more in mid-gap, and has (+1/0) at 0.47 eV; (0/−1) at 5.20 eV. On Al4 it costs 0.40 eV more in mid-gap, and has (+1/0) at 0.45 eV; (0/−1) at 5.24 eV.", "The level (0/−1) lies so near the conduction-band bottom that the charge −1 may not be stable.", "The search can miss holes that are trapped on separate anions, and the hybrid was given a further start for them only where its notes say so, on one choice of atoms. So a state with several holes may lie lower than any here, by some tenths of an eV or more, which would move or add levels on the valence band's side.", "Only the nearest neighbours are listed, so longer bonds may be left out."]}, "run_times": ["HSE06 single point, with a search for lower states, in our DFT code (64 atoms): 113 s on 8 vCPUs (AMD EPYC).", "HSE06 relaxation, with a search for lower states, in our DFT code, 7 runs (64 atoms): 65 to 775 s each on 8 vCPUs (AMD EPYC, Intel Xeon).", "HSE06 band edges of the host in our DFT code (16 atoms): 15 s on 16 vCPUs (AMD EPYC).", "HSE06 relaxation of the host's own cell in our DFT code (16 atoms): 73 s on 8 vCPUs (Intel Xeon).", "HSE06 band edges of the host in our DFT code (16 atoms): 43 s on 8 vCPUs (AMD EPYC).", "DD-RSH-CAM single point, with a search for lower states, in our DFT code, 2 runs (64 atoms): 122 to 198 s each on 8 vCPUs (AMD EPYC).", "DD-RSH-CAM relaxation, with a search for lower states, in our DFT code, 8 runs (64 atoms): 95 to 1,000 s each on 8 vCPUs (AMD EPYC, Intel Xeon).", "DD-RSH-CAM band edges of the host in our DFT code (16 atoms): 23 s on 16 vCPUs (AMD EPYC).", "DD-RSH-CAM relaxation of the host's own cell in our DFT code (16 atoms): 127 s on 8 vCPUs (Intel Xeon).", "DD-RSH-CAM band edges of the host in our DFT code (16 atoms): 192 s on 8 vCPUs (Intel Xeon).", "r²SCAN single point, with a search for lower states, in our DFT code, 3 runs (64 atoms): 20 to 27 s each on 8 vCPUs (AMD EPYC).", "r²SCAN single point of a reference in our DFT code, 2 runs (1 to 2 atoms): 3 to 5 s each on 8 vCPUs (AMD EPYC)."]}